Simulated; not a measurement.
{"formula": "Ca2IrAgC", "space_group": "P4/mmm", "property": "optical response and colour of a metal", "method": {"name": "r²SCAN", "program": "dft", "known_error": "In our tests on 21 metals, its reflectance near 633 nm missed the measured one by 4 percentage points in the median, but by 19 to 28 in copper, TiN and AuAl₂, and in an earlier test by 38 in VN."}, "notes": ["The spectrum is that of independent particles, without local fields or spin–orbit coupling. The free electrons' damping isn't calculated, but taken as 0.1 eV. The transitions between bands are smeared by 0.1 eV, and their lifetimes, which would smooth peaks and dips, are left out.", "A reflectance is a flat surface's at normal incidence, and the colour is that of its mirror reflection in daylight. They and ε are means over polarisations. The film is free-standing and has that mean ε, and the sunlight is AM1.5G. The sphere is far smaller than the wavelength, and a value for a range is a mean over photon energy. The dip is the lowest clear local minimum from 390 to 750 nm, and its place is only rough.", "r²SCAN puts the filled d bands of Ag too high, so any transitions from them begin too low, in a true metal by some tenths of an eV.", "The lowest plasmon is taken as the first energy at which ε₁ rises through zero with an ε₂ under 2, or under 5 if that zero is sharp. The strongest peak of energy loss can lie far higher."], "values": {"unscreened_plasma_energy_of_free_electrons_eV": 4.72, "least_unscreened_plasma_energy_over_polarisations_eV": 2.45, "polarisation_of_plasmon_and_onset": "along c", "lowest_plasmon_eV": 7.67, "interband_onset_eV": null, "reflectance_percent": {"450 nm": 40, "550 nm": 40, "633 nm": 42, "650 nm": 47}, "permittivity_at_633_nm": {"ε1": -0.81, "ε2": 6.1}, "dip_in_reflectance": {"wavelength_nm": 600, "reflectance_percent": 34}, "interband_ε2": {"0.5 eV": 16, "0.75 eV": 18, "1 eV": 20, "1.25 eV": 21, "1.5 eV": 11, "2 eV": 6.0, "3 eV": 8.4, "5 eV": 3.4}, "plasmonic_quality_−ε1/ε2_at_633_nm": 0.13, "colour_CIELAB": {"L*": 69, "a*": -1, "b*": -2, "C*": 2}, "sunlight_absorbed_by_an_opaque_piece_percent": 45, "daylight_through_a_10_nm_film_percent": 45, "width_of_hyperbolic_range_eV": 0.0, "absorption_of_a_small_sphere_in_water_um2_per_um3": {"400 to 700 nm": 25, "700 to 1350 nm": 7.1}, "mean_interband_ε2_from_800_to_2500_nm": 18}, "structure": {"cell": {"a": 5.138, "c": 3.822}, "sites": [["Ca", "2e", 0, 0.5, 0.5], ["Ir", "1a", 0, 0, 0], ["Ag", "1c", 0.5, 0.5, 0], ["C", "1b", 0, 0, 0.5]], "relaxed_in": "r²SCAN", "starting_structure": "a calculated one from the Alexandria database"}, "ground_state": {"method": "r²SCAN", "program": "dft", "energy_above_hull_meV_per_atom": 24, "magnetic_order": "none"}, "notes_on_the_results": {"notes": ["The free electrons' plasma energy is 4.72 eV (2.5 across c and 7.4 along c). The plasmon is given for light polarised along c, where the crystal conducts best. That polarisation's ε₁ first rises through zero at 2.11 eV, but with an ε₂ of 7.5 that is too damped to count as a plasmon. The lowest zero that is sharp, or has little loss, is the plasmon at 7.67 eV. By axis, the lowest plasmons are: none under 8 eV (a zero at 0.43 eV is too damped) across c and 7.67 eV (a zero at 2.11 eV is too damped) along c.", "Up to 8 eV, the mean ε₂ of the transitions between bands has local peaks of 24 at 1.1 eV, 9.4 at 2.3 eV and 4.1 at 7.3 eV. For light polarised along c, the ε₂ of the transitions between bands is already over 1 at 0.3 eV, the lowest energy that is looked at, so no onset is given. A clear window, in which it stays under 1 just above the plasmon, is looked for only where the plasmon lies under 5 eV.", "At 633 nm, by axis, ε is 1.0 + 7.0i across c and −4.5 + 4.3i along c. Depending on the polarisation, it reflects 34% across c and 59% along c, a contrast of 25 points.", "Between 0.5 and 5 eV, a small sphere of it in water absorbs with its most prominent peak at 4.06 eV, where its cross-section for each volume is 83 μm² per μm³ and ε is −3.0 + 3.5i for the polarisation that absorbs most. The sphere's plasmon needs ε₁ near −3.5 and a small ε₂.", "From 2.18 eV to 3.46 eV, ε₁ is negative for one polarisation and positive for another, and that is the widest of several such stretches. But to count as hyperbolic it has to be larger in size than ε₂ in both, and no such range is 0.05 eV wide. Within that stretch it comes nearest at 2.52 eV, where ε is 2.1 + 8.5i across c and −3.2 + 9.8i along c."]}, "run_times": {"this_property": ["r²SCAN single point with independent-particle optics (5 atoms, 588 k-points, 294-point k-mesh for the optics, 76 bands, k·p interpolation between the k-points): 42 s on 4 vCPUs (AMD EPYC)."]}}